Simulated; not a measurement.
{"formula": "BaAl2Se4", "space_group": "P4/nbm", "property": "effective masses", "method": {"name": "r²SCAN+rVV10 without spin–orbit coupling or phonons, as the bare bands' conductivity masses, averaged over each edge's carriers at 300 K", "program": "The DFT code and BoltzTraP2 26.3.1", "known_error": "In our tests against HSE06 with spin–orbit coupling, r²SCAN's mean masses were 8% off for the electrons of 12 semiconductors and 13% off for the holes of nine, which were mostly too light."}, "notes": ["A carrier's mass is the harmonic mean over directions.", "The distance to the next band is the least at one k-point, among the states within 0.1 eV of the edge.", "Spin–orbit coupling splits a degenerate valence top, and can make the holes' density-of-states mass lighter.", "The remaining notes are on the crystal's structure and ground state.", "The gap in r²SCAN+rVV10 is typically 20 to 30% too narrow, by our tests."], "values": {"electron_mass_mₑ": 0.44, "electron_masses_by_direction_mₑ": {"in the ab plane": 0.53, "along c": 0.33}, "electron_density_of_states_mass_mₑ": 0.52, "effective_density_of_conduction_states_at_300_K_per_cm3": 9.5e+18, "conduction_bottom_at": "Z", "distance_to_the_next_conduction_band_eV": 0.4, "hole_mass_mₑ": 1.2, "hole_masses_by_direction_mₑ": {"in the ab plane": 1.0, "along c": 1.5}, "hole_density_of_states_mass_mₑ": 3.8, "effective_density_of_valence_states_at_300_K_per_cm3": 1.9e+20, "valence_top_at": "Γ", "distance_to_the_next_valence_band_eV": 0.0}, "structure": {"origin_choice": 2, "cell": {"a": 8.033, "c": 6.176}, "sites": [["Ba", "2a", 0.25, 0.25, 0], ["Al", "2c", 0.75, 0.25, 0], ["Al", "2d", 0.75, 0.25, 0.5], ["Se", "8m", 0.0884, 0.9116, 0.2503]], "relaxed_in": "r²SCAN+rVV10", "starting_structure": "a calculated one from the Open Quantum Materials Database"}, "ground_state": {"method": "r²SCAN+rVV10", "program": "dft", "energy_above_hull_meV_per_atom": 0, "magnetic_order": "none"}, "notes_on_the_results": {"notes": ["Two bands meet at the valence top."]}, "run_times": {"this_property": ["r²SCAN+rVV10 single point with band energies, 2 runs (14 atoms, 24 k-points): 9 s (bands at 1 k-point) and 14 s (bands at 24 k-points) on 4 vCPUs (AMD EPYC).", "r²SCAN+rVV10 single point with band energies, 5 runs (14 atoms, 24 k-points): from 13 s (bands at 241 k-points) to 32 s (bands at 320 k-points) on 16 vCPUs (AMD EPYC), summing to 1.9 min.", "BoltzTraP2, band interpolation and Boltzmann transport (14 atoms, 7 bands, 561 irreducible k-points): 19 s on 4 vCPUs (AMD EPYC).", "Together these used 32 vCPU-minutes."]}}